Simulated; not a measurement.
{"series": "On δ-ZnCl₂(100), one Zn atom takes one Me₂amd after another", "what_changes": "their number", "about": "These values are gathered from the members' own records, and the series may have further members that aren't given here. A pair of members is compared in the methods that have both. The methods disagree on it if two put it in opposite orders, each by more than any stated margin, and it's otherwise too close to tell if one is within that margin. Signs are counted likewise. A percentage is null where the mean size is within the margin. Agreement between methods doesn't show that they're right.", "quantities": [{"quantity": "the energy to take up the last ligand from its acid, in eV", "methods_and_checks": ["A model of a step in thermal atomic layer etching. Materials and reagents are varied systematically, so this pair needn't be a known or workable etch. Each value is the energy of its equation's right side less the left, so a large positive one is a very unfavourable step. What isn't in square brackets is a gas. Each gas is the one written molecule, though some would condense or form dimers, as those of Al and Ga do strongly. Plane-wave PAW DFT, with no zero-point terms. Learned potentials proposed the structures, r²SCAN+rVV10 converged them, and any other method is a single point on those. RPBE has no dispersion term, so can put a state that dispersion binds, as it does a large adsorbed molecule, far too high. This sort missed our check against the temperatures at which chlorosilanes and TiCl₄ begin to etch fluoride powders, which tests only an order. Over 17 cases, the energy of an atom's whole removal from one flat face in r²SCAN+rVV10 put 28 of 38 like pairs (74%) in the measured order, where the mark was 75% and chance gives 50%. Those cases rest on seven slabs, and no other ligand or sort of surface was tested. With two or more ligands on the atom, one search alone can miss a far lower form. "], "members": [{"member": "1", "note": "[surface] + H(Me₂amd) → [Zn with 1 Me₂amd] + HCl. Me₂amd is N,N'-dimethylacetamidinate.", "r²SCAN+rVV10": 0.29, "HSE06-D3(BJ)": 0.35, "rev-vdW-DF2": 0.27, "RPBE": 1.02, "ωB97M-V": 0.25}, {"member": "2", "note": "[Zn with 1 Me₂amd] + H(Me₂amd) → [Zn with 2 Me₂amd] + HCl. Me₂amd is N,N'-dimethylacetamidinate.", "r²SCAN+rVV10": 0.77, "HSE06-D3(BJ)": 0.84, "rev-vdW-DF2": 0.74, "RPBE": 1.67, "ωB97M-V": 0.65}], "agreement": {"margin": 0.03, "all methods but RPBE": {"on_each_member's_sign": {"agree": 2, "disagree": 0}, "on_each_pair's_order": {"agree": 1, "disagree": 0}}, "all methods": {"on_each_member's_sign": {"agree": 2, "disagree": 0}, "on_each_pair's_order": {"agree": 1, "disagree": 0}}, "HSE06-D3(BJ) against r²SCAN+rVV10": {"on_each_member's_sign": {"agree": 2, "disagree": 0}, "on_each_pair's_order": {"agree": 1, "disagree": 0}, "mean_difference": 0.065, "mean_absolute_difference_as_percent_of_the_mean_size": 12.3, "mean_absolute_difference_in_changes_between_members_as_percent_of_their_mean_size": 2.1}, "rev-vdW-DF2 against r²SCAN+rVV10": {"on_each_member's_sign": {"agree": 2, "disagree": 0}, "on_each_pair's_order": {"agree": 1, "disagree": 0}, "mean_difference": -0.025, "mean_absolute_difference_as_percent_of_the_mean_size": 4.7, "mean_absolute_difference_in_changes_between_members_as_percent_of_their_mean_size": 2.1}, "ωB97M-V against r²SCAN+rVV10": {"on_each_member's_sign": {"agree": 2, "disagree": 0}, "on_each_pair's_order": {"agree": 1, "disagree": 0}, "mean_difference": -0.08, "mean_absolute_difference_as_percent_of_the_mean_size": 15.1, "mean_absolute_difference_in_changes_between_members_as_percent_of_their_mean_size": 16.7}, "RPBE against r²SCAN+rVV10": {"on_each_member's_sign": {"agree": 2, "disagree": 0}, "on_each_pair's_order": {"agree": 1, "disagree": 0}, "mean_difference": 0.815, "mean_absolute_difference_as_percent_of_the_mean_size": 153.8, "mean_absolute_difference_in_changes_between_members_as_percent_of_their_mean_size": 35.4}}}, {"quantity": "the energy for the atom to leave with its ligands, in eV", "methods_and_checks": ["A model of a step in thermal atomic layer etching. Materials and reagents are varied systematically, so this pair needn't be a known or workable etch. Each value is the energy of its equation's right side less the left, so a large positive one is a very unfavourable step. What isn't in square brackets is a gas. Each gas is the one written molecule, though some would condense or form dimers, as those of Al and Ga do strongly. Plane-wave PAW DFT, with no zero-point terms. Learned potentials proposed the structures, r²SCAN+rVV10 converged them, and any other method is a single point on those. RPBE has no dispersion term, so can put a state that dispersion binds, as it does a large adsorbed molecule, far too high. This sort missed our check against the temperatures at which chlorosilanes and TiCl₄ begin to etch fluoride powders, which tests only an order. Over 17 cases, the energy of an atom's whole removal from one flat face in r²SCAN+rVV10 put 28 of 38 like pairs (74%) in the measured order, where the mark was 75% and chance gives 50%. Those cases rest on seven slabs, and no other ligand or sort of surface was tested. With two or more ligands on the atom, one search alone can miss a far lower form. "], "members": [{"member": "1", "note": "[Zn with 1 Me₂amd] → [vacancy] + ZnCl(Me₂amd). In r²SCAN+rVV10 the vacancy can heal by 0.8 eV.", "r²SCAN+rVV10": 2.78, "HSE06-D3(BJ)": 2.78, "rev-vdW-DF2": 2.45, "RPBE": 0.78, "ωB97M-V": 2.79}, {"member": "2", "note": "[Zn with 2 Me₂amd] → [vacancy] + Zn(Me₂amd)₂. In r²SCAN+rVV10 the vacancy can heal by 0.8 eV.", "r²SCAN+rVV10": 2.77, "HSE06-D3(BJ)": 2.75, "rev-vdW-DF2": 2.47, "RPBE": 0.03, "ωB97M-V": 2.95}], "agreement": {"margin": 0.03, "all methods but RPBE": {"on_each_member's_sign": {"agree": 2, "disagree": 0}, "on_each_pair's_order": {"agree": 0, "disagree": 0, "too_close_to_tell": 1}}, "all methods": {"on_each_member's_sign": {"agree": 1, "disagree": 0, "too_close_to_tell": 1}, "on_each_pair's_order": {"agree": 0, "disagree": 1}}, "HSE06-D3(BJ) against r²SCAN+rVV10": {"on_each_member's_sign": {"agree": 2, "disagree": 0}, "on_each_pair's_order": {"agree": 0, "disagree": 0, "too_close_to_tell": 1}, "mean_difference": -0.01, "mean_absolute_difference_as_percent_of_the_mean_size": 0.4, "mean_absolute_difference_in_changes_between_members_as_percent_of_their_mean_size": null}, "rev-vdW-DF2 against r²SCAN+rVV10": {"on_each_member's_sign": {"agree": 2, "disagree": 0}, "on_each_pair's_order": {"agree": 0, "disagree": 0, "too_close_to_tell": 1}, "mean_difference": -0.315, "mean_absolute_difference_as_percent_of_the_mean_size": 11.4, "mean_absolute_difference_in_changes_between_members_as_percent_of_their_mean_size": null}, "ωB97M-V against r²SCAN+rVV10": {"on_each_member's_sign": {"agree": 2, "disagree": 0}, "on_each_pair's_order": {"agree": 0, "disagree": 0, "too_close_to_tell": 1}, "mean_difference": 0.095, "mean_absolute_difference_as_percent_of_the_mean_size": 3.4, "mean_absolute_difference_in_changes_between_members_as_percent_of_their_mean_size": null}, "RPBE against r²SCAN+rVV10": {"on_each_member's_sign": {"agree": 1, "disagree": 0, "too_close_to_tell": 1}, "on_each_pair's_order": {"agree": 0, "disagree": 0, "too_close_to_tell": 1}, "mean_difference": -2.37, "mean_absolute_difference_as_percent_of_the_mean_size": 85.4, "mean_absolute_difference_in_changes_between_members_as_percent_of_their_mean_size": null}}}, {"quantity": "the energy of the whole removal from this site, in eV", "methods_and_checks": ["A model of a step in thermal atomic layer etching. Materials and reagents are varied systematically, so this pair needn't be a known or workable etch. Each value is the energy of its equation's right side less the left, so a large positive one is a very unfavourable step. What isn't in square brackets is a gas. Each gas is the one written molecule, though some would condense or form dimers, as those of Al and Ga do strongly. Plane-wave PAW DFT, with no zero-point terms. Learned potentials proposed the structures, r²SCAN+rVV10 converged them, and any other method is a single point on those. RPBE has no dispersion term, so can put a state that dispersion binds, as it does a large adsorbed molecule, far too high. This sort missed our check against the temperatures at which chlorosilanes and TiCl₄ begin to etch fluoride powders, which tests only an order. Over 17 cases, the energy of an atom's whole removal from one flat face in r²SCAN+rVV10 put 28 of 38 like pairs (74%) in the measured order, where the mark was 75% and chance gives 50%. Those cases rest on seven slabs, and no other ligand or sort of surface was tested. With two or more ligands on the atom, one search alone can miss a far lower form. "], "members": [{"member": "1", "note": "[surface] + H(Me₂amd) → [vacancy] + ZnCl(Me₂amd) + HCl. In r²SCAN+rVV10 the vacancy can heal by 0.8 eV.", "r²SCAN+rVV10": 3.06, "HSE06-D3(BJ)": 3.13, "rev-vdW-DF2": 2.72, "RPBE": 1.8, "ωB97M-V": 3.04}, {"member": "2", "note": "[surface] + 2 H(Me₂amd) → [vacancy] + Zn(Me₂amd)₂ + 2 HCl. In r²SCAN+rVV10 the vacancy can heal by 0.8 eV.", "r²SCAN+rVV10": 3.82, "HSE06-D3(BJ)": 3.93, "rev-vdW-DF2": 3.49, "RPBE": 2.72, "ωB97M-V": 3.85}], "agreement": {"margin": 0.03, "all methods but RPBE": {"on_each_member's_sign": {"agree": 2, "disagree": 0}, "on_each_pair's_order": {"agree": 1, "disagree": 0}}, "all methods": {"on_each_member's_sign": {"agree": 2, "disagree": 0}, "on_each_pair's_order": {"agree": 1, "disagree": 0}}, "HSE06-D3(BJ) against r²SCAN+rVV10": {"on_each_member's_sign": {"agree": 2, "disagree": 0}, "on_each_pair's_order": {"agree": 1, "disagree": 0}, "mean_difference": 0.09, "mean_absolute_difference_as_percent_of_the_mean_size": 2.6, "mean_absolute_difference_in_changes_between_members_as_percent_of_their_mean_size": 5.3}, "rev-vdW-DF2 against r²SCAN+rVV10": {"on_each_member's_sign": {"agree": 2, "disagree": 0}, "on_each_pair's_order": {"agree": 1, "disagree": 0}, "mean_difference": -0.335, "mean_absolute_difference_as_percent_of_the_mean_size": 9.7, "mean_absolute_difference_in_changes_between_members_as_percent_of_their_mean_size": 1.3}, "ωB97M-V against r²SCAN+rVV10": {"on_each_member's_sign": {"agree": 2, "disagree": 0}, "on_each_pair's_order": {"agree": 1, "disagree": 0}, "mean_difference": 0.005, "mean_absolute_difference_as_percent_of_the_mean_size": 0.7, "mean_absolute_difference_in_changes_between_members_as_percent_of_their_mean_size": 6.6}, "RPBE against r²SCAN+rVV10": {"on_each_member's_sign": {"agree": 2, "disagree": 0}, "on_each_pair's_order": {"agree": 1, "disagree": 0}, "mean_difference": -1.18, "mean_absolute_difference_as_percent_of_the_mean_size": 34.3, "mean_absolute_difference_in_changes_between_members_as_percent_of_their_mean_size": 21.1}}}, {"quantity": "the energy of the whole removal from the bulk crystal, in eV", "methods_and_checks": ["A model of a step in thermal atomic layer etching. Materials and reagents are varied systematically, so this pair needn't be a known or workable etch. Each value is the energy of its equation's right side less the left, so a large positive one is a very unfavourable step. What isn't in square brackets is a gas. Each gas is the one written molecule, though some would condense or form dimers, as those of Al and Ga do strongly. Plane-wave PAW DFT, with no zero-point terms. Learned potentials proposed the structures, r²SCAN+rVV10 converged them, and any other method is a single point on those. RPBE has no dispersion term, so can put a state that dispersion binds, as it does a large adsorbed molecule, far too high. This sort missed our check against the temperatures at which chlorosilanes and TiCl₄ begin to etch fluoride powders, which tests only an order. Over 17 cases, the energy of an atom's whole removal from one flat face in r²SCAN+rVV10 put 28 of 38 like pairs (74%) in the measured order, where the mark was 75% and chance gives 50%. Those cases rest on seven slabs, and no other ligand or sort of surface was tested. With two or more ligands on the atom, one search alone can miss a far lower form. "], "members": [{"member": "1", "note": "[Zn's share of the crystal] + H(Me₂amd) → ZnCl(Me₂amd) + HCl.", "r²SCAN+rVV10": 2.09, "HSE06-D3(BJ)": 2.12, "rev-vdW-DF2": 1.81, "RPBE": 1.07, "ωB97M-V": 2.08}, {"member": "2", "note": "[Zn's share of the crystal] + 2 H(Me₂amd) → Zn(Me₂amd)₂ + 2 HCl.", "r²SCAN+rVV10": 2.85, "HSE06-D3(BJ)": 2.93, "rev-vdW-DF2": 2.57, "RPBE": 1.99, "ωB97M-V": 2.89}], "agreement": {"margin": 0.03, "all methods but RPBE": {"on_each_member's_sign": {"agree": 2, "disagree": 0}, "on_each_pair's_order": {"agree": 1, "disagree": 0}}, "all methods": {"on_each_member's_sign": {"agree": 2, "disagree": 0}, "on_each_pair's_order": {"agree": 1, "disagree": 0}}, "HSE06-D3(BJ) against r²SCAN+rVV10": {"on_each_member's_sign": {"agree": 2, "disagree": 0}, "on_each_pair's_order": {"agree": 1, "disagree": 0}, "mean_difference": 0.055, "mean_absolute_difference_as_percent_of_the_mean_size": 2.2, "mean_absolute_difference_in_changes_between_members_as_percent_of_their_mean_size": 6.6}, "rev-vdW-DF2 against r²SCAN+rVV10": {"on_each_member's_sign": {"agree": 2, "disagree": 0}, "on_each_pair's_order": {"agree": 1, "disagree": 0}, "mean_difference": -0.28, "mean_absolute_difference_as_percent_of_the_mean_size": 11.3, "mean_absolute_difference_in_changes_between_members_as_percent_of_their_mean_size": 0.0}, "ωB97M-V against r²SCAN+rVV10": {"on_each_member's_sign": {"agree": 2, "disagree": 0}, "on_each_pair's_order": {"agree": 1, "disagree": 0}, "mean_difference": 0.015, "mean_absolute_difference_as_percent_of_the_mean_size": 1.0, "mean_absolute_difference_in_changes_between_members_as_percent_of_their_mean_size": 6.6}, "RPBE against r²SCAN+rVV10": {"on_each_member's_sign": {"agree": 2, "disagree": 0}, "on_each_pair's_order": {"agree": 1, "disagree": 0}, "mean_difference": -0.94, "mean_absolute_difference_as_percent_of_the_mean_size": 38.1, "mean_absolute_difference_in_changes_between_members_as_percent_of_their_mean_size": 21.1}}}]}